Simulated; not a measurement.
{"formula": "V6WMo3", "space_group": "P2_1/m", "property": "magnetic ground state among collinear orders", "method": {"name": "r²SCAN", "program": "dft", "known_error": "On metals of V to Ni other than oxides and halides in our tests, it told rightly whether a magnet has a net moment or is an antiferromagnet in 82 of 96, made strong magnets' net moments 14% too large on average, and gave moments to 13 of 22 that have no magnetic order. Its competing phases and elements may have used any of our builds. Put on one zero, their energies agreed within 0.13 meV per atom in nine of ten, but about one magnetic run in fifty ended in another state."}, "notes": ["The moments are spins alone, and a site's is that within a sphere whose radius is about 0.4 of its atom's shortest bond.", "A label such as V1 counts that element's sites, in the structure's order.", "The values with spin–orbit coupling rest on a further run, with no atom moved and the spins started along c. All the others leave it out.", "Moments that are too large can reverse the polarisation's sign, as they do in iron.", "In our tests r²SCAN made most magnetic metals' net moments too large, a few by over half. A weak moment can be several times too large, and even a large one may not be real."], "caution": "Some of these results are doubtful; see the notes after them.", "values": {"magnetic_order": "ferromagnetic", "kind_of_order_is_decided_in_this_method": true, "net_moment_μB_per_formula_unit": 1.18, "magnetisation_T": 0.097, "site_moments_μB": {"V1": 0.12, "V2": 0.11, "V3": 0.84, "V5": 0.13, "V6": -0.03, "W": -0.04, "Mo1": -0.05, "Mo2": -0.03, "Mo3": -0.04}, "spin_polarisation_at_fermi_level_percent": -23, "with_spin_orbit": {"sizes_of_spin_moments_μB": {"V": {"from": 0.01, "to": 0.9}}, "net_spin_moment_μB_per_formula_unit": 1.42}, "without_it_on_the_same_k_points": {"sizes_of_spin_moments_μB": {"V": {"from": 0.0, "to": 0.91}}, "net_spin_moment_μB_per_formula_unit": 1.44}, "list_of_orders": [{"order": "parallel spins", "energy_meV_per_magnetic_atom": 0}, {"order": "spins opposed in none of the V3–V3 pairs at 4.30 Å, none at 4.33 Å, all at 6.77 Å and all at 6.81 Å", "energy_meV_per_magnetic_atom": 14.8}, {"order": "spins opposed in half of the V3–V3 pairs at 4.30 Å, 1/4 at 4.33 Å, 1/4 at 6.77 Å and 1/4 at 6.81 Å", "energy_meV_per_magnetic_atom": 20}, {"order": "spins opposed in none of the V3–V3 pairs at 4.30 Å, none at 4.33 Å, none at 6.77 Å and all at 6.81 Å (0.6 μB on V)", "energy_meV_per_magnetic_atom": 23}, {"order": "spins opposed in all of the V3–V3 pairs at 4.30 Å, half at 4.33 Å, half at 6.77 Å and half at 6.81 Å (0.5 μB on V)", "energy_meV_per_magnetic_atom": 24}]}, "structure": {"cell": {"a": 7.472, "b": 4.301, "c": 9.157, "beta": 105.77}, "sites": [["V", "2e", 0.0502, 0.25, 0.4005], ["V", "2e", 0.2487, 0.25, -0.001], ["V", "2e", 0.3517, 0.25, 0.2978], ["V", "2e", 0.4496, 0.25, 0.5993], ["V", "2e", 0.6518, 0.25, 0.2016], ["V", "2e", 0.8501, 0.25, 0.7997], ["W", "2e", 0.551, 0.25, 0.8981], ["Mo", "2e", 0.1504, 0.25, 0.698], ["Mo", "2e", 0.7445, 0.25, 0.5031], ["Mo", "2e", 0.953, 0.25, 0.1022]], "relaxed_in": "r²SCAN", "starting_structure": "a calculated one from the Alexandria database"}, "ground_state": {"method": "r²SCAN", "program": "dft", "energy_above_hull_meV_per_atom": 9}, "notes_on_the_results": {"notes": ["By their coarse meshes of k-points, the list's energies can be several meV off.", "The polarisation is averaged over about 0.1 eV, and is negative since it favours the minority spin.", "This is the lowest state found from 18 collinear starts. The list's distances and energies, per magnetic atom, are from rougher runs with fewer k-points, on the structure relaxed from parallel spins. With the full k-points, and relaxed only where that promised a gain, the best other state lies 9.1 meV per magnetic atom higher. The list leaves out further states, from +24 up. The atoms that count as magnetic here are 1/6 of the V."]}}